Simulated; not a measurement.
{"formula": "Bi2Sn2S5", "space_group": "P-3m1", "property": "Bader charges", "method": {"name": "r²SCAN+rVV10, with Bader's analysis of the density", "program": "our DFT code", "known_error": "In our tests on over 100 crystals, our DFT code's and VASP's mean charges of an element differed by 0.01 e in the median, and by about 0.3 e at most, in perchlorates, where our DFT code's match a calculation with all the electrons."}, "notes": ["Sites are numbered by element in the order of the structure's list, and are given only where an element's atoms differ by 0.05 e or more.", "A Bader charge is not an oxidation state: in a salt it's usually smaller, and in an alloy it also counts how the atoms share the space.", "Our own script averages the atoms' charges, and gives any maximum of the density on a bond between two like atoms of a non-metal or metalloid to those atoms.", "The values leave out spin–orbit coupling.", "The remaining notes are on the crystal's structure and ground state.", "The ground state's two gaps alone don't show whether spin–orbit coupling has inverted the bands.", "Without spin–orbit coupling, the gap in r²SCAN+rVV10 of a compound of Pb, Bi or Po can be far wider than the real one, as it is in PbTe and Bi₂Te₃.", "With spin–orbit coupling a gap in r²SCAN+rVV10 is usually too narrow, unless the bands are inverted, so it needn't be nearer the real one than the gap without."], "structure": {"cell": {"a": 4.047, "c": 16.063}, "sites": [["Bi", "2c", 0, 0, 0.3269], ["Sn", "2d", "1/3", "2/3", 0.1063], ["S", "1a", 0, 0, 0], ["S", "2d", "1/3", "2/3", 0.4142], ["S", "2d", "1/3", "2/3", 0.79]], "relaxed_in": "r²SCAN+rVV10", "starting_structure": "a calculated one, made by putting other elements into a structure from the Materials Project or the Crystallography Open Database and relaxing it with the learned potential PET-OMat"}, "values": {"mean_charges_e": {"Bi": 1.3, "Sn": 1.08, "S": -0.95}, "charges_of_unlike_sites_e": {"S1": -1.06, "S2": -0.8, "S3": -1.04}, "mean_basin_volumes_Å3": {"Bi": 22.7, "Sn": 21.8, "S": 27.8}}, "ground_state": {"method": "r²SCAN+rVV10", "program": "our DFT code", "energy_above_hull_meV_per_atom": 58, "magnetic_order": "none"}, "run_times": {"this_property": ["Our DFT code, r²SCAN+rVV10 single point with Bader charges (9 atoms, 225 k-points): 18 s on 4 vCPUs (AMD EPYC)."]}}